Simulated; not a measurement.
{"formula": "Ti3Mn2Ag", "space_group": "P4/mmm", "property": "plasma frequency and Fermi velocity", "method": {"name": "r²SCAN", "program": "The DFT code and BoltzTraP2 26.3.1", "known_error": "In our tests on 28 metals, its plasma frequencies missed the measured ones by 13% in the median and were mostly too high, most of all in the magnets Fe and FeSn, at 1.7 and 2.6 times the measured."}, "notes": ["BoltzTraP2 interpolated the bands from 234 irreducible k-points. The sums over the Fermi surface are at 300 K, without spin–orbit coupling. The plasma frequency is Drude's, unscreened. All electrons are taken to have one mean free path λ, which isn't calculated. Correlations that make electrons heavier are left out."], "structure": {"cell": {"a": 2.984, "c": 9.746}, "sites": [["Ti", "1a", 0, 0, 0], ["Ti", "2g", 0, 0, 0.2939], ["Mn", "2h", 0.5, 0.5, 0.1573], ["Ag", "1d", 0.5, 0.5, 0.5]], "relaxed_in": "r²SCAN", "starting_structure": "a calculated one from the Open Quantum Materials Database"}, "values": {"plasma_frequency_eV": 3.48, "rms_fermi_velocity_1e5_m_per_s": 3.56, "resistivity_times_mean_free_path_1e-16_ohm_m2": 15.3, "lowest_plasma_frequency_eV": 3.42, "highest_plasma_frequency_eV": 3.6, "resistivity_times_mean_free_path_along_best_axis_1e-16_ohm_m2": 13.3, "resistivity_times_mean_free_path_along_worst_axis_1e-16_ohm_m2": 16.5}, "ground_state": {"method": "r²SCAN", "program": "dft", "energy_above_hull_meV_per_atom": 21, "magnetic_order": "none"}, "notes_on_the_results": {"notes": ["The plasma frequency is 3.42 eV in the ab plane and 3.60 along c, with a root mean square of 3.48. On their own k-mesh, these sums have 0.53 states per eV and atom at the Fermi level.", "The resistivity times λ is 16.5 × 10⁻¹⁶ Ω m² in the ab plane and 13.3 along c, with a harmonic mean of 15.3."]}, "run_times": {"this_property": ["r²SCAN single point with band energies, 3 runs (6 atoms, 484 k-points): from 8 s (bands at 98 k-points) to 21 s (bands at 234 k-points) on 4 vCPUs (AMD EPYC), summing to 46 s.", "BoltzTraP2, band interpolation and Boltzmann transport, 2 runs (6 atoms, 7 bands): 5 s (98 irreducible k-points) and 5 s (234 irreducible k-points) on 4 vCPUs (AMD EPYC).", "Together these used 3.7 vCPU-minutes."]}}